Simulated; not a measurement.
{"subject": "Diffusion of one Ru adatom on two layers of pseudomorphic Ir on Ru(0001)", "series": ["Adatoms on two layers of pseudomorphic Ir on Ru(0001), in which the adatom changes", "Ru adatoms on Ru(0001), with a pseudomorphic cap beneath them, in which the cap changes"], "substrate": "The cell has Ir₃₂Ru₄₈ and one adatom, in 10.79 × 10.79 Å at 60°, and is 24.0 Å high. It was cut from the hcp crystal (a = 2.697 Å in r²SCAN+rVV10, and r²SCAN+rVV10's c/a of 1.577), with close-packed rows along x, and its lowest 32 atoms are held. The added element's arrangement is a chosen model, begun on the sites that continue the metal's own stacking, and wasn't compared with others, such as mixed, clustered or misfitted ones. The clean slab was relaxed in each semilocal method, also from one random shake, which found nothing lower by over 0.02 eV. No other reconstruction was tried, whatever the real face does.", "method": {"r²SCAN+rVV10": "Plane-wave PAW in the DFT code, with a cutoff of 570 eV (the middle of a smooth one), 3 × 3 k-points centred on Γ, Gaussian smearing of 0.15 eV extrapolated to zero, and a dipole correction. Spin is collinear, with a free moment. Each site and saddle is converged to 0.03 eV/Å on DFT's own forces, and each saddle's DFT curvature along its path is negative or nearly zero, unless a doubt says otherwise. Forces had an SCF tolerance of 1e-6 eV an atom, which is looser than the default. Each energy had the default, and the program's search for lower electronic states.", "PBEsol": "Converged in the same way at its own lattice constant (-0.2%), with a cutoff of 420 eV. Its points began at r²SCAN+rVV10's, and it had no search of its own for other sites or paths.", "RPBE": "Converged in the same way at its own lattice constant (+1.4%), with a cutoff of 420 eV. Its points began at r²SCAN+rVV10's, and it had no search of its own for other sites or paths.", "search": "The learned potential PET-MAD-S v1.6.0 and then PET-OMat-S v1.0.0, corrected to this case's 13 r²SCAN+rVV10 points, proposed the structures. From 6 unlike places it found 2 sites and traced 2 paths between sites, and 4 exchanges with one surface atom, of which DFT followed the lowest if it came within about 0.6 eV of the hops. Every energy here is DFT's, but which sites a saddle joins, and the stability of each point in other directions, rest on that corrected potential. An exchange that DFT didn't follow can still end far below the adatom's lowest site.", "left_out": "The energies have no zero-point or thermal part, and no spin–orbit coupling. The cell is neutral, and the surface has no defects but those named."}, "known_errors": ["No measurement on a strained, capped, alloyed or partly covered metal was compared. Against 87 measured barriers on flat faces, mostly of metals, r²SCAN+rVV10's median error is 26% (0.08 eV), more often too high than too low, which misses our mark of 20%. Between cases that share an adatom or a substrate and differ by over 0.1 eV, it has the right order in 169 of 186 pairs, with a mean error of 47% of the mean difference. The measurements have errors too, and those of different laboratories sometimes differ severalfold. On the 67 that all three have, the median errors are 25% in r²SCAN+rVV10, 26% in PBEsol and 19% in RPBE.", "Against 26 measured adsorption energies of metal atoms, nearly all on metals, r²SCAN+rVV10's median error is 26% (0.53 eV; always guessing the measured median gives 15%), and it binds too strongly in 21. That misses our mark of 10%.", "A harder search from other starts, begun on another potential, was made for 24 random cases of this sort. It changed none of 31 barriers by over 0.03 eV, and 2 more had a value in only one of the searches. Rearranged structures are only met by chance, and it met one over 0.1 eV below the usual search's lowest in 1 of those cases. In one its lowest site was 1.6 eV (20%) higher.", "In 15 random cases on flat metals, two more layers with a finer k-mesh and more vacuum changed barriers by a mean of 0.01 eV (2% of their mean size) and at most 0.03 eV, and adsorption energies by a mean of 0.04 eV (1% or less of their mean size) and at most 0.14 eV. In 1 case the larger cell gave no barrier. In one more the two cells' lowest sites were unlike structures, 2.8 eV apart.", "In 11 random cases on flat metals, a wider cell changed barriers by a mean of 0.01 eV (3% of their mean size) and at most 0.07 eV, and adsorption energies by a mean of 0.04 eV (1% of their mean size) and at most 0.11 eV. In one more the two cells' lowest sites were unlike structures, 1.1 eV apart."], "meanings": "An adsorption energy is from the clean slab and the free atom, and is negative where the atom binds. A barrier for hopping is the highest saddle on the lowest route that was found from the adatom's lowest site to a copy of it, less that site's energy. A structure counts as rearranged, and not as a site, if an atom of the slab has left its place, or if the adatom lies over 2 Å below where it would touch the slab from above (by covalent radii).", "doubts": ["Some of these results are doubtful; see the notes after them."], "energies_eV": {"barrier for hopping, in the easiest direction": {"r²SCAN+rVV10": 0.304, "PBEsol": 0.43, "RPBE": 0.36}, "adsorption energy": {"r²SCAN+rVV10": -5.254, "PBEsol": -5.975, "RPBE": -4.636}}, "agreement_between_methods": ["The barrier for hopping spans 0.126 eV among these 3 methods, or 35% of their mean size.", "The adsorption energy spans 1.339 eV among these 3 methods, or 25% of their mean size.", "They agree on the sign of each energy that more than one of them gives."], "rates_per_second": {"about": "At 25, 100, 250 and 400 °C, for crossing one copy of that saddle from the site that its barrier counts from, by transition-state theory with no tunnelling or recrossing. Every method takes r²SCAN+rVV10's prefactors, which treat the adatom alone, on a held slab, as a quantum harmonic oscillator. The prefactors haven't been checked against measurements, and an error of 0.1 eV in a barrier changes a rate 49-fold at 25 °C and 5.6-fold at 400 °C.", "hopping, in the easiest direction": {"prefactor": "2.7e12, 2.7e12, 2.7e12, 2.7e12 (from vibrations of 3.3, 3.3 and 5.9 THz at the site, and 4.1 and 6.0 THz across the saddle)", "r²SCAN+rVV10": "2.0e7, 2.1e8, 3.2e9, 1.4e10", "PBEsol": "1.5e5, 4.2e6, 1.9e8, 1.6e9", "RPBE": "2.2e6, 3.7e7, 9.2e8, 5.4e9", "fastest_over_slowest": "1.3e2, 50, 16, 8.8"}}, "routes_in_r²SCAN+rVV10": {"barrier for hopping, in the easiest direction": "Routes of this height span the whole plane. On the corrected potential one of them has 2 moves, of 1.6 and 1.6 Å, and advances by (2.7, 0.0) Å."}, "sites_and_saddles_in_r²SCAN+rVV10": {"lowest site": {"place": "an hcp hollow (above an atom of the second layer)", "nearest_neighbours_A": "3 Ir at 2.44", "height_over_the_clean_slab's_outermost_atom_A": 1.84, "most_displaced_atom_of_the_slab": "Ir, by 0.13 Å", "adatom's_Bader_charge_e": 0.34, "adatom's_Hirshfeld_moment_muB": 2.07, "cell's_moment_muB": 2.63, "change_in_the_work_function_eV": -0.8, "atoms_around_the_adatom_A": "Ru 0.00 0.00 0.00; Ir 0.00 -1.67 -1.78; Ir -1.44 0.83 -1.78; Ir 1.44 0.83 -1.78; Ir -2.71 -1.56 -1.85; Ir 0.00 3.13 -1.84; Ir 2.71 -1.56 -1.85; Ir 0.00 0.00 -4.02"}, "saddle of the hop": {"energy_over_the_lowest_site_eV": 0.304, "place": "a bridge", "nearest_neighbours_A": "2 Ir at 2.39", "height_over_the_clean_slab's_outermost_atom_A": 1.9, "most_displaced_atom_of_the_slab": "Ir, by 0.13 Å", "adatom's_Bader_charge_e": 0.37, "adatom's_Hirshfeld_moment_muB": 2.34, "cell's_moment_muB": 3.18, "change_in_the_work_function_eV": -0.83, "adatom's_rough_share_of_the_motion_along_the_path": 0.94, "atoms_around_the_adatom_A": "Ru 0.00 0.00 0.00; Ir 0.68 1.31 -1.88; Ir -0.80 -1.24 -1.88; Ir 1.93 -1.12 -1.83; Ir -2.08 1.20 -1.84; Ir 3.33 1.22 -1.90; Ir 0.61 -3.50 -1.90; Ir -0.75 3.57 -1.91; Ir -3.46 -1.14 -1.91; Ir -0.75 0.43 -4.10"}, "other site 1": {"energy_over_the_lowest_site_eV": 0.138, "place": "an fcc hollow (above no atom of the second layer)", "nearest_neighbours_A": "3 Ir at 2.45", "height_over_the_clean_slab's_outermost_atom_A": 1.91, "most_displaced_atom_of_the_slab": "Ir, by 0.12 Å", "adatom's_Bader_charge_e": 0.36, "adatom's_Hirshfeld_moment_muB": 2.24, "cell's_moment_muB": 3.13, "change_in_the_work_function_eV": -0.84, "atoms_around_the_adatom_A": "Ru 0.00 0.00 0.00; Ir 0.00 1.64 -1.82; Ir -1.42 -0.82 -1.82; Ir 1.42 -0.82 -1.82; Ir 0.00 -3.14 -1.90; Ir -2.72 1.57 -1.90; Ir 2.72 1.57 -1.90"}}, "clean_surface": {"work_function_eV": {"r²SCAN+rVV10": 5.75, "PBEsol": 5.72, "RPBE": 5.44}, "top_layer's_d_band_centre_from_the_Fermi_level_eV": {"r²SCAN+rVV10": {"Ir": -2.33}}}, "free_atom": {"moment_muB": {"r²SCAN+rVV10": 4.0, "PBEsol": 4.0, "RPBE": 4.0}}, "notes_on_the_results": {"doubts": ["For the clean slab, the program warned in r²SCAN+rVV10 that it couldn't rule out a lower magnetic state.", "For the saddle of the hop, the program warned in r²SCAN+rVV10 that it couldn't confirm the electronic state as the lowest.", "The methods give the adatom unlike spins at its lowest site, with 2.1 μB in r²SCAN+rVV10, 0.0 μB in PBEsol and 1.1 μB in RPBE."]}, "run_times": ["r²SCAN+rVV10 relaxation of a bulk metal in the DFT code (2 atoms): 12 s on 8 vCPUs (AMD EPYC).", "r²SCAN+rVV10 relaxation of a clean slab (80 atoms): 1,285 s on 16 vCPUs (AMD EPYC).", "search for sites and paths on the learned potential PET-MAD-S v1.6.0 (81 atoms): 260 s on 8 vCPUs (AMD EPYC).", "r²SCAN+rVV10 single points that steer the search in the DFT code, 3 runs (81 atoms): 201 to 376 s each on 16 vCPUs (AMD EPYC).", "search for sites and paths on the learned potential PET-OMat-S v1.0.0, corrected to the DFT points so far, 3 runs (81 atoms): 67 to 124 s each on 8 vCPUs (AMD EPYC, Intel Xeon).", "r²SCAN+rVV10 points that settle a minimum, and its search for lower states, in the DFT code, 2 runs (81 atoms): 1,097 to 1,294 s each on 16 vCPUs (AMD EPYC, Intel Xeon).", "r²SCAN+rVV10 points that settle a saddle, and its search for lower states, in the DFT code (81 atoms): 3,071 s on 16 vCPUs (AMD EPYC).", "r²SCAN+rVV10 single point of a clean slab, with the search for lower states, in the DFT code (80 atoms): 1,677 s on 16 vCPUs (AMD EPYC).", "r²SCAN+rVV10 states of a free atom in the DFT code (1 atoms): 60 s on 8 vCPUs (AMD EPYC).", "r²SCAN+rVV10 single points for the adatom's vibrations in the DFT code, 2 runs (81 atoms): 1,056 to 1,109 s each on 16 vCPUs (AMD EPYC).", "PBEsol relaxation of a bulk metal in the DFT code (2 atoms): 8 s on 8 vCPUs (AMD EPYC).", "PBEsol relaxation of a clean slab, 2 runs (80 atoms): 23 to 272 s each on 16 vCPUs (AMD EPYC).", "PBEsol single point of a clean slab, with the search for lower states, in the DFT code (80 atoms): 392 s on 16 vCPUs (Intel Xeon).", "PBEsol states of a free atom in the DFT code (1 atoms): 14 s on 8 vCPUs (AMD EPYC).", "PBEsol points that settle a minimum, and its search for lower states, in the DFT code, 2 runs (81 atoms): 601 to 629 s each on 16 vCPUs (AMD EPYC).", "PBEsol points that settle a saddle, and its search for lower states, in the DFT code (81 atoms): 537 s on 16 vCPUs (AMD EPYC).", "RPBE relaxation of a bulk metal in the DFT code (2 atoms): 8 s on 8 vCPUs (AMD EPYC).", "RPBE relaxation of a clean slab, 2 runs (80 atoms): 25 to 384 s each on 16 vCPUs (AMD EPYC).", "RPBE single point of a clean slab, with the search for lower states, in the DFT code (80 atoms): 441 s on 16 vCPUs (AMD EPYC).", "RPBE states of a free atom in the DFT code (1 atoms): 16 s on 8 vCPUs (AMD EPYC).", "RPBE points that settle a minimum, and its search for lower states, in the DFT code, 2 runs (81 atoms): 301 to 512 s each on 16 vCPUs (AMD EPYC, Intel Xeon).", "RPBE points that settle a saddle, and its search for lower states, in the DFT code (81 atoms): 784 s on 16 vCPUs (Intel Xeon)."]}